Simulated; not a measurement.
{"material": "LaB₆ on ZnO(000-1)", "family": "contacts to zinc oxide and gallium oxide", "design": {"semiconductor": "ZnO", "face": "(000-1)", "contact": "LaB6"}, "name": "LaB₆ on ZnO(000-1)", "semiconductor": "ZnO", "semiconductor_face": "(000-1)", "contact": "LaB6", "contact_structure": "relaxed from COD 2104747", "contact_space_group": "Pm-3m", "spin": "none, so any magnetic order is left out", "terminating_element": null, "segregated_element": null, "method": "Periodic cells of alternating semiconductor and contact, each with two interfaces and its own orientation of the contact, which takes the strain. The learned potential PET-MAD chose each cell's endings and arrangement. Our DFT code then relaxed all but the semiconductor's middle in r²SCAN (PAW, 480 eV). A barrier joins r²SCAN's Fermi level to the bulk's HSE06 band edges through the electrostatic potential in that middle, with spin–orbit coupling in the valence edge. It is the named face's, and the interface energy is the mean of that face's and the opposite one's. The interface energy is against the bulk semiconductor and the strained contact, whose strain energy is the learned potential's, at the chemical potentials given, which are in the middle of any range that is left free, and against the pure element for any added atoms. That with no reservoir has each cell at the potentials that favour it least, of those that the two crystals allow. A relaxation has settled once its forces are under 0.12 eV/Å and the next step promises under 0.03 eV, or once they are under 0.35 eV/Å and two steps have gained under 0.03 eV.", "check_against_measurements": {"summary": "This method failed its comparison with measurements on such contacts. Against published electron barriers of 28 contacts on ZnO and β-Ga₂O₃, it was 0.57 eV off (root mean square), and 0.28 eV too low on average. The difference between two contacts was 0.75 eV off, which is worse than the 0.25 eV of predicting none, as it makes barriers vary with the metal far more than measured ones do. Compounds and interface energies are unchecked. That comparison came before the search was made to favour stoichiometric faces, and a rerun of most of its cases was still worse than predicting none. The calculated gaps of ZnO and β-Ga₂O₃ are only 2.50 and 4.19 eV, against a measured 3.35 (as quoted in Allen's thesis, University of Canterbury, 2008) and 4.88 (as quoted by Mock et al., Physical Review B 96, 245205, 2017), so hole barriers are probably too low. So these values are this method's, and aren't known to be a real contact's.", "properties": {}}, "notes": ["on this polar face the barrier is rough, as the potential's slope in the semiconductor's middle is followed in a straight line to the face", "every interface is clean and at 0 K; the search lets the outer 3 to 4 Å of each crystal mix, which for a reactive metal can take up most or all of the contact, as that may be only 11 Å thick", "the search is short and can miss the lowest arrangement, and the barriers have no image lowering or band bending", "the k-mesh is shifted to leave out the zone's centre, so states at a band's very edge aren't sampled; a negative barrier means that the Fermi level lies in the band, and its size is rough", "VASP supplied the band edges' small steps from the k-mesh to the true extrema, and the spin–orbit shift", "in choosing the cells, any more or less O than a stoichiometric face has was priced at whichever end of the semiconductor's range of chemical potentials favours it least", "the search could add or remove outer atoms, so the element that meets the contact needn't be the one that usually ends this face"], "caution": "Some of these results are doubtful; see the notes after them.", "electron_barrier_eV": 0.48, "hole_barrier_eV": 2.02, "hse06_band_gap_eV": 2.5, "interface_energy_J_per_m2": -0.72, "interface_energy_with_no_reservoir_J_per_m2": 2.83, "values_are": "means over the cells", "cells_without_a_result": 0, "barrier_standard_error_eV": 0.27, "barrier_standard_error_is": "from the 0.27 eV by which such a contact's cells usually scatter", "chemical_potentials_against_the_elements_eV": {"Zn": -1.64, "O": -1.64, "La": -2.2, "B": -0.37}, "cells": [{"contact_face": "(111)", "contact_strains_percent": [-4.5, -4.5], "area_angstrom2": 27.3, "formula": "B33La8O28Zn24", "electron_barrier_eV": 0.48, "hole_barrier_eV": 2.02, "interface_energy_J_per_m2": -0.72, "rough_electron_barrier_at_the_opposite_face_eV": -0.67, "depth_of_the_deepest_atom_whose_bonding_differs_from_the_bulks_angstrom": 3.4, "k_mesh": [6, 6, 1], "largest_force_eV_per_angstrom": 0.099, "relaxation_settled": true, "thickest_mixed_layer_angstrom": 2.1, "contact_atoms": 41, "contact_atoms_over_3.6_angstrom_from_the_semiconductors": 24, "structure_from_the_learned_potential": {"lattice_angstrom": [[4.858, 2.805, 0.0], [-4.858, 2.805, 0.0], [3.286, 0.607, 40.365]], "species": ["B", "B", "B", "La", "B", "B", "B", "B", "B", "B", "La", "O", "O", "O", "La", "O", "Zn", "O", "O", "Zn", "Zn", "Zn", "Zn", "Zn", "O", "O", "O", "Zn", "Zn", "Zn", "O", "O", "O", "Zn", "Zn", "Zn", "O", "O", "O", "Zn", "Zn", "Zn", "O", "O", "O", "Zn", "Zn", "Zn", "O", "O", "O", "Zn", "Zn", "Zn", "O", "O", "O", "Zn", "Zn", "Zn", "O", "O", "La", "O", "O", "B", "B", "B", "La", "B", "B", "B", "B", "B", "B", "La", "B", "B", "B", "B", "B", "B", "La", "B", "B", "B", "B", "B", "B", "La", "B", "B", "B"], "cartesian_positions_angstrom": [[3.125, 3.235, -15.549], [-1.824, 2.152, -15.541], [1.589, 4.018, -15.518], [0.956, 1.267, -15.117], [-1.098, 5.0, -14.436], [-1.231, 3.216, -14.426], [0.37, 3.99, -14.385], [-1.695, 4.209, -13.064], [-0.086, 4.868, -12.983], [-0.335, 3.146, -12.967], [2.522, 4.063, -12.18], [2.378, 1.589, -11.927], [0.426, 5.344, -11.759], [-0.263, 2.502, -11.728], [-0.92, 4.276, -10.206], [2.815, 3.531, -9.961], [2.857, 3.71, -8.051], [-1.688, 2.904, -7.672], [-0.103, 5.532, -7.664], [1.442, 1.175, -7.703], [0.216, 3.528, -7.441], [-1.657, 2.784, -5.526], [-0.032, 0.022, -5.532], [1.688, 2.803, -5.595], [1.605, 0.945, -4.961], [-1.62, 0.944, -4.918], [0.002, 3.732, -5.0], [1.619, 0.935, -2.929], [-1.619, 0.935, -2.929], [0.0, 3.74, -2.929], [-1.619, 2.805, -2.296], [0.0, 0.0, -2.296], [1.619, 2.805, -2.296], [-1.619, 2.805, -0.316], [0.0, 0.0, -0.316], [1.619, 2.805, -0.316], [1.619, 0.935, 0.316], [-1.619, 0.935, 0.316], [0.0, 3.74, 0.316], [1.619, 0.935, 2.296], [-1.619, 0.935, 2.296], [0.0, 3.74, 2.296], [-1.619, 2.805, 2.929], [0.0, 0.0, 2.929], [1.619, 2.805, 2.929], [-1.625, 2.811, 4.907], [0.008, -0.01, 4.91], [1.615, 2.794, 4.923], [1.617, 0.926, 5.551], [-1.613, 0.936, 5.512], [-0.005, 3.734, 5.538], [-1.583, 0.952, 7.472], [-0.022, 3.723, 7.519], [-3.247, 3.715, 7.541], [1.634, 2.811, 8.053], [-0.007, 5.583, 8.156], [-1.627, 2.8, 8.182], [1.912, 2.991, 9.967], [4.677, 2.782, 10.139], [-1.689, 2.659, 10.18], [1.517, 0.995, 10.68], [0.048, 3.618, 10.763], [0.639, 2.094, 12.523], [-2.292, 3.732, 13.45], [-0.89, 0.681, 13.632], [-1.774, 4.324, 14.564], [4.669, 2.782, 14.635], [-0.122, 3.97, 14.919], [-2.258, 1.854, 15.345], [1.978, 1.878, 15.813], [0.487, 2.78, 15.837], [0.456, 1.004, 15.859], [1.482, 0.992, 17.266], [1.527, 2.708, 17.28], [0.009, 1.885, 17.292], [-0.603, 4.666, 17.785], [-2.741, 2.719, 18.348], [-1.239, 1.882, 18.362], [2.14, 3.8, 18.353], [1.622, 4.663, 19.79], [3.122, 3.824, 19.802], [-1.756, 2.737, 19.797], [1.004, 1.868, 20.315], [3.75, 2.739, 20.876], [0.37, 4.665, 20.873], [-1.129, 3.822, 20.875], [-1.619, 4.696, 22.309], [-0.144, 3.807, 22.316], [-0.11, 5.529, 22.316], [-2.235, 1.87, 22.9], [0.475, 2.718, 23.39], [1.986, 1.902, 23.376], [0.521, 1.001, 23.388]]}, "structure_relaxed_in_r2scan": {"lattice_angstrom": [[4.858, 2.805, 0.0], [-4.858, 2.805, 0.0], [3.528, 0.862, 40.217]], "species": ["B", "B", "B", "La", "B", "B", "B", "B", "B", "B", "La", "O", "O", "O", "La", "O", "Zn", "O", "O", "Zn", "Zn", "Zn", "Zn", "Zn", "O", "O", "O", "Zn", "Zn", "Zn", "O", "O", "O", "Zn", "Zn", "Zn", "O", "O", "O", "Zn", "Zn", "Zn", "O", "O", "O", "Zn", "Zn", "Zn", "O", "O", "O", "Zn", "Zn", "Zn", "O", "O", "O", "Zn", "Zn", "Zn", "O", "O", "La", "O", "O", "B", "B", "B", "La", "B", "B", "B", "B", "B", "B", "La", "B", "B", "B", "B", "B", "B", "La", "B", "B", "B", "B", "B", "B", "La", "B", "B", "B"], "cartesian_positions_angstrom": [[2.881, 3.044, -15.473], [-2.046, 1.976, -15.476], [1.347, 3.853, -15.414], [0.726, 1.092, -15.024], [-1.329, 4.81, -14.356], [-1.454, 3.044, -14.357], [0.125, 3.821, -14.264], [-1.965, 4.04, -12.974], [-0.38, 4.656, -12.81], [-0.659, 2.963, -12.821], [2.187, 3.86, -11.91], [1.969, 1.43, -11.987], [0.117, 5.125, -11.619], [-0.602, 2.274, -11.637], [-1.383, 3.986, -9.863], [2.685, 3.332, -9.806], [2.717, 3.63, -7.866], [-1.38, 2.657, -7.618], [-0.47, 5.285, -7.51], [0.771, 0.785, -8.61], [0.36, 3.436, -7.366], [-1.672, 2.796, -5.627], [-0.02, 0.004, -5.568], [1.712, 2.799, -5.532], [1.605, 0.931, -4.948], [-1.585, 0.962, -4.877], [-0.025, 3.72, -4.922], [1.619, 0.935, -2.929], [-1.619, 0.935, -2.929], [0.0, 3.74, -2.929], [-1.619, 2.805, -2.296], [0.0, 0.0, -2.296], [1.619, 2.805, -2.296], [-1.619, 2.805, -0.316], [0.0, 0.0, -0.316], [1.619, 2.805, -0.316], [1.619, 0.935, 0.316], [-1.619, 0.935, 0.316], [0.0, 3.74, 0.316], [1.619, 0.935, 2.296], [-1.619, 0.935, 2.296], [0.0, 3.74, 2.296], [-1.619, 2.805, 2.929], [0.0, 0.0, 2.929], [1.619, 2.805, 2.929], [-1.624, 2.801, 4.906], [0.011, -0.021, 4.908], [1.616, 2.783, 4.92], [1.618, 0.915, 5.549], [-1.611, 0.925, 5.501], [-0.004, 3.723, 5.535], [-1.582, 0.93, 7.465], [-0.018, 3.704, 7.523], [-3.249, 3.697, 7.547], [1.64, 2.792, 8.049], [-0.01, 5.565, 8.151], [-1.626, 2.776, 8.168], [1.958, 2.996, 9.959], [4.677, 2.737, 10.144], [-1.683, 2.66, 10.166], [1.518, 0.957, 10.684], [0.069, 3.576, 10.736], [0.714, 2.098, 12.526], [-2.133, 3.792, 13.463], [-0.955, 0.757, 13.63], [-1.724, 4.454, 14.581], [4.696, 2.879, 14.588], [-0.054, 4.096, 14.913], [-2.29, 1.933, 15.346], [1.975, 1.962, 15.784], [0.475, 2.874, 15.818], [0.458, 1.073, 15.823], [1.485, 1.07, 17.229], [1.509, 2.782, 17.265], [-0.009, 1.961, 17.252], [-0.619, 4.744, 17.805], [-2.756, 2.8, 18.307], [-1.247, 1.95, 18.328], [2.118, 3.871, 18.328], [1.611, 4.751, 19.75], [3.113, 3.891, 19.757], [-1.756, 2.82, 19.748], [0.992, 1.948, 20.291], [3.735, 2.819, 20.823], [0.369, 4.747, 20.823], [-1.133, 3.892, 20.816], [-1.63, 4.762, 22.246], [-0.141, 3.88, 22.258], [-0.122, 5.613, 22.26], [-2.253, 1.947, 22.764], [0.47, 2.799, 23.328], [1.985, 1.966, 23.309], [0.501, 1.075, 23.334]]}}], "notes_on_the_results": {"notes": ["in cell 1 one or more of the contact's atoms have at least four O neighbours, as in their oxide, which the mixed layer's thickness can miss; the barrier is that of this reacted interface", "in cell 1 the two interfaces together hold much more O than the semiconductor's formula gives, as the search could add and remove atoms; a real contact with less O to draw on could have another barrier", "in its cell the two crystals have mixed, so the interface isn't abrupt: the barrier there is that of the mixed layer found, and not of the contact's own crystal and face, and the interface energy includes the heat of that reaction, as far as this thin cell and short search let it go", "the search could add or remove atoms at the chemical potentials given, as if from a reservoir, and the interface energy includes what that gained; had the two crystals been their only source, with pure elements left over, the same cells would give 2.83 J/m², or less if those elements reacted in turn"]}, "run_times": ["structure search with the learned potential PET-MAD (93 atoms): 496 s on 16 vCPUs (AMD EPYC).", "r²SCAN relaxation in our DFT code (93 atoms): 366 s on 16 vCPUs (AMD EPYC).", "r²SCAN single point in our DFT code (93 atoms): 226 s on 16 vCPUs (AMD EPYC)."]}